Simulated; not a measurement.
{"formula": "CuNbS3", "space_group": "Pnma", "property": "point defect", "of": {"defect": "interstitial Cu"}, "method": {"name": "HSE06 supercell at one k-point, with the atoms held where r²SCAN left them after a search in PBEsol, and corrected for its size", "program": "VASP 6.6.1, with our DFT code for the band gap and the permittivities, and pydefect 0.10.1 for the correction"}, "notes": ["Charges from +3 to −1 were calculated, in a supercell of 60 atoms whose images lie 9.5 Å apart. There, at one mean-value k-point, away from Γ, VASP relaxed nine defect structures with PBEsol, and then, with r²SCAN, the best at each charge that the defect held. A relaxation stops, often at its first step in the second functional, once it is predicted to gain under 4 meV more in the first or 8 meV in the second, and that gain is counted. One that runs out of steps may have up to 50 meV left. The size correction (after Kumagai and Oba) uses a static permittivity of 9 to 55 by axis, from our DFT code's perturbation theory with r²SCAN. That functional gives this crystal a direct gap of only 0.54 eV, so the permittivity is a rough one, from a coarse k-mesh that avoids the points of high symmetry.", "Where Cu has a partly filled d or f shell, its levels are less sure, since its structures and spins come from semilocal functionals, and a hybrid too can misplace such a shell.", "Each charge's spin was chosen at a k-point that splits degenerate levels, and in PBEsol unless another came close there, so a higher one may be the true one. Only its likeliest places were calculated, so a lower one may have been missed. Only the nearest neighbours are listed, so longer bonds may be left out.", "The remaining notes are on the crystal's structure and ground state.", "r²SCAN puts Cu's and Ag's filled d levels too high, so such a compound's gap is typically 0.6 to 1.1 eV too narrow, and can close."], "caution": "Some of these results are doubtful; see the notes after them.", "values": {"host_band_gap_eV": 1.01, "stable_charges": [1, 0], "transition_levels": [{"charges": "+1/0", "above_valence_band_eV": null, "below_conduction_band_eV": null}]}, "structure": {"cell": {"a": 9.542, "b": 3.512, "c": 11.926}, "sites": [["Cu", "4c", 0.2287, 0.25, 0.2132], ["Nb", "4c", 0.3944, 0.25, 0.8657], ["S", "4c", 0.277, 0.25, 0.3988], ["S", "4c", 0.4182, 0.25, 0.0986], ["S", "4c", 0.4157, 0.25, 0.6748]], "relaxed_in": "r²SCAN", "starting_structure": "a calculated one from the Open Quantum Materials Database"}, "ground_state": {"method": "r²SCAN", "program": "our DFT code", "energy_above_hull_meV_per_atom": 0, "magnetic_order": "none"}, "notes_on_the_results": {"notes": ["VASP then ran HSE06 on two of the defect's structures and on the perfect cell, with the atoms held. Those are the states that were stable in r²SCAN or might become so, with any other spin that lay lowest in PBEsol but that neither of the two could hold, and the hybrid hasn't tested any other charge. The valence-band top is the perfect cell's highest level, moved by r²SCAN's step from its k-point to the true top, and the gap of 1.0 eV is HSE06's by our DFT code.", "A carrier is widely spread in the hybrid. In so small a cell its exchange with itself and the size correction then make its level too deep, so that isn't settled.", "As the Fermi level rises through the gap, the defect's charge goes from +1 to 0. (+1/0) isn't settled, and came out 0.91 eV above the valence-band top and 0.10 eV below the conduction-band bottom. No negative state was found to be stable in the gap.", "Counting from the valence-band top, the study from r²SCAN's energies, in the same gap, has (+1/0) shallow, about 0.057 eV from the conduction-band bottom by a hydrogen-like model.", "At a charge of +1, it has 5 S at 2.36 to 2.60 Å and 1 Cu at 2.43 Å. At a charge of 0, with one unpaired electron and 70% of the atoms' spin on three Nb, it has 5 S at 2.35 to 2.59 Å and 1 Cu at 2.41 Å.", "At a charge of 0 a carrier has a wide orbital, which in so small a cell gains up to 0.11 eV too much by exchange with itself, so it may be bound that much less."], "on_the_method": {"known_error": "This sort of defect wasn't checked systematically, but donors' levels deeper than 0.1 eV were 0.3 eV from measured ones on average, and anion vacancies' 0.5 eV."}}, "run_times": {"this_property": ["Our DFT code, r²SCAN single point (20 atoms, 24 k-points): 18 s on 4 vCPUs (Intel Xeon).", "Our DFT code, HSE06 single point with band energies (20 atoms, 48 k-points, bands at 3 k-points): 2.5 min on 32 vCPUs (Intel Xeon).", "Our DFT code, r²SCAN single point with band energies (20 atoms, 48 k-points, bands at 4 k-points): 21 s on 4 vCPUs (Intel Xeon).", "Our DFT code, r²SCAN DFPT permittivity and Born charges with their ground state (20 atoms, 24 k-points): 5.8 min on 16 vCPUs (Intel Xeon).", "Our DFT code, r²SCAN DFPT Γ-point phonons with their ground state (20 atoms, 24 k-points): 45 min on 16 vCPUs (Intel Xeon).", "pydefect, finite-size charge corrections, 11 runs: 2 to 3 s each on 4 vCPUs, summing to 23 s.", "Its runs, timed or not, include those on the perfect crystal, and the semilocal search for the defect's structures."]}}